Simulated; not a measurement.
{"material": "amorphous Nb₀.₉Ga₀.₁O₂.₄ on monolayer WS₂", "family": "amorphous insulators on monolayer channels", "design": {"channel": "WS2", "host": "Nb", "guest": "Ga", "share": 0.1, "nitrogen": 0}, "what": "one cell of amorphous Nb₀.₉Ga₀.₁O₂.₄", "formula": "Ga3Nb27O72", "method": "Quenched from the melt with the learned potential PET-MAD, which also gave the vibrations, and relaxed with its cell in r²SCAN (our DFT code). The gap with vibrations is from one snapshot, so its difference from the gap at rest is noisy. A gap is at Γ. It passes over one filled level for every 20 anions, and up to as many empty ones that are spread over fewer than ten atoms. The number of empty levels that are passed over is 0 in r²SCAN, 0 in HSE06, and in dielectric-dependent PBE0 0 at rest and 1 in the snapshot. So those four gaps may not all end on the same level. With no empty level passed over in each, and the same filled ones, the gaps would be 3.39, 4.42, 5.07 and 4.63 eV. Our DFT code is version 0.2.0, and VASP is version 6.6.1, in our patched build r10. PET-MAD gives forces in two ways, as the gradient of its energy and by a quicker direct prediction, which needn't agree with it. This cell was quenched with the gradient, and the glasses in the method's own check against measurements with the direct forces. The optical permittivity is from r²SCAN in VASP.", "check_against_measurements": {"summary": "This method failed its check, against 20 barriers for holes by photoemission on MoS₂ and WS₂ of one or more layers. A change of insulator was 1.31 eV off (root mean square), where 0.5 was allowed and predicting no change gives 1.28. The values were 1.0 eV off, and the worst, one each of TiO₂ and ZnO, 2.5 eV. Three changes of channel on silica were 0.95 eV off, against 0.57. Six conduction edges by internal photoemission were from 0.4 eV too low to 1.4 eV too high. These figures are from before hydrogen was tethered to the anions in the melt. The channel's gap, which the barrier for electrons subtracts, is unchecked, as are the density, the permittivity and the bonds.", "properties": {}}, "caveats": ["By our own rule, a cell is partly crystallised if its cations' strongest Bragg peak is over half a perfect crystal's. Glassy ones have 0.15 to 0.4 of it, and some lie between.", "The hybrid's gaps of these glasses can miss those of real films by about 2 eV either way. Silica's is 9.9 eV against a measured 8.9 (Afanas'ev and Stesmans, 2000)."], "quench_ps": 13.8, "partly_crystallised": false, "density_g_cm3": 4.067, "optical_permittivity_zz": 4.21, "gap_ev": {"r2scan": 3.393, "hse06": 4.416, "dielectric_dependent_pbe0": 5.066, "dielectric_dependent_pbe0_with_vibrations": 4.905}, "cations": {"Ga": {"anions_around": 4.0, "median_bond_angstrom": 1.83}, "Nb": {"anions_around": 5.407, "median_bond_angstrom": 1.946}}, "largest_force_left_ev_angstrom": 0.029, "structure_from_learned_potential": {"lattice_angstrom": [[11.677, 0.0, 0.0], [0.0, 11.677, 0.0], [0.0, 0.0, 11.677]], "sites_fractional": [["O", 0.1011, 0.6356, 0.9709], ["O", 0.2189, 0.3899, 0.4335], ["O", 0.5834, 0.4889, 0.0643], ["O", 0.8046, 0.1067, 0.3643], ["Nb", 0.5978, 0.9023, 0.5225], ["Nb", 0.8894, 0.3677, 0.6057], ["O", 0.0966, 0.1144, 0.7639], ["Nb", 0.1012, 0.7494, 0.6653], ["O", 0.3027, 0.7048, 0.2951], ["O", 0.7695, 0.8694, 0.5493], ["Nb", 0.4601, 0.1816, 0.0291], ["O", 0.6176, 0.1928, 0.0275], ["O", 0.16, 0.09, 0.5402], ["O", 0.0851, 0.9153, 0.6698], ["O", 0.4335, 0.7553, 0.7521], ["Nb", 0.2752, 0.5336, 0.3781], ["Nb", 0.1171, 0.7914, 0.0023], ["Nb", 0.484, 0.9302, 0.8163], ["O", 0.3465, 0.4767, 0.9575], ["Nb", 0.9198, 0.1501, 0.2625], ["O", 0.7457, 0.4569, 0.6247], ["O", 0.0454, 0.2642, 0.5584], ["O", 0.3492, 0.4845, 0.2467], ["Ga", 0.1102, 0.0097, 0.4121], ["O", 0.1432, 0.7998, 0.8333], ["O", 0.9962, 0.7099, 0.549], ["O", 0.3336, 0.2473, 0.921], ["O", 0.8754, 0.5437, 0.9188], ["O", 0.4245, 0.1017, 0.1591], ["O", 0.7847, 0.6199, 0.4622], ["O", 0.9609, 0.0123, 0.4862], ["O", 0.071, 0.1023, 0.2923], ["O", 0.6458, 0.9931, 0.8041], ["Nb", 0.8298, 0.9226, 0.4138], ["O", 0.9608, 0.4735, 0.499], ["O", 0.6835, 0.6803, 0.9692], ["O", 0.8203, 0.1305, 0.8876], ["O", 0.5141, 0.9372, 0.6533], ["O", 0.5424, 0.5454, 0.6509], ["O", 0.6713, 0.2405, 0.7439], ["O", 0.5361, 0.8459, 0.1738], ["Nb", 0.6853, 0.6242, 0.598], ["Nb", 0.0013, 0.0952, 0.6326], ["Ga", 0.7487, 0.1087, 0.0229], ["O", 0.7914, 0.4362, 0.0968], ["O", 0.9466, 0.4166, 0.7409], ["O", 0.9485, 0.312, 0.2684], ["Nb", 0.91, 0.8167, 0.1768], ["O", 0.2708, 0.8093, 0.0629], ["Nb", 0.643, 0.819, 0.0586], ["Nb", 0.1661, 0.9725, 0.8121], ["O", 0.5601, 0.1651, 0.3441], ["O", 0.0292, 0.4393, 0.0508], ["O", 0.681, 0.9214, 0.3646], ["O", 0.1333, 0.9636, 0.9661], ["O", 0.1571, 0.8683, 0.4237], ["O", 0.3209, 0.5306, 0.741], ["O", 0.9331, 0.5723, 0.2615], ["Nb", 0.3028, 0.3732, 0.8326], ["Nb", 0.9299, 0.4388, 0.1681], ["O", 0.9551, 0.8243, 0.0203], ["O", 0.3186, 0.9628, 0.7825], ["O", 0.315, 0.1659, 0.4051], ["Ga", 0.1536, 0.7585, 0.3221], ["O", 0.1247, 0.6114, 0.381], ["O", 0.7195, 0.9538, 0.0423], ["O", 0.4344, 0.6527, 0.1188], ["O", 0.0779, 0.7731, 0.1843], ["Nb", 0.7561, 0.0929, 0.7509], ["O", 0.3725, 0.5772, 0.49], ["O", 0.7666, 0.7522, 0.1604], ["O", 0.8747, 0.2048, 0.6558], ["O", 0.5701, 0.3033, 0.5489], ["O", 0.4598, 0.3545, 0.766], ["O", 0.5747, 0.7422, 0.5349], ["O", 0.5307, 0.8373, 0.9389], ["Nb", 0.6653, 0.2015, 0.4645], ["O", 0.432, 0.3237, 0.1056], ["O", 0.6769, 0.0757, 0.5644], ["Nb", 0.5981, 0.3729, 0.699], ["O", 0.4603, 0.0571, 0.9143], ["Nb", 0.4179, 0.0742, 0.3269], ["O", 0.2428, 0.7157, 0.6145], ["O", 0.0539, 0.6175, 0.7531], ["O", 0.9099, 0.7853, 0.3539], ["O", 0.8619, 0.1573, 0.1178], ["O", 0.3424, 0.9351, 0.2653], ["Nb", 0.2074, 0.2533, 0.5261], ["Nb", 0.4282, 0.4878, 0.0941], ["Nb", 0.9393, 0.6141, 0.4269], ["Nb", 0.027, 0.5149, 0.8747], ["O", 0.75, 0.6873, 0.7121], ["Nb", 0.3767, 0.7953, 0.1815], ["O", 0.6618, 0.4562, 0.8409], ["O", 0.4776, 0.9706, 0.4366], ["O", 0.8962, 0.962, 0.2321], ["O", 0.787, 0.3022, 0.4686], ["O", 0.1445, 0.401, 0.8509], ["Nb", 0.7156, 0.5258, 0.9677], ["O", 0.2685, 0.2927, 0.6603], ["Nb", 0.3948, 0.637, 0.6596], ["O", 0.8855, 0.0037, 0.7034]]}, "structure_after_r2scan": {"lattice_angstrom": [[11.732, 0.02, -0.015], [0.02, 11.55, -0.197], [-0.015, -0.197, 11.664]], "sites_fractional": [["O", 0.103, 0.6373, 0.9691], ["O", 0.2224, 0.3903, 0.4358], ["O", 0.5869, 0.4867, 0.068], ["O", 0.8063, 0.1062, 0.364], ["Nb", 0.5977, 0.904, 0.5203], ["Nb", 0.8893, 0.3672, 0.6032], ["O", 0.0976, 0.1209, 0.7679], ["Nb", 0.0995, 0.7495, 0.6677], ["O", 0.3037, 0.7064, 0.2956], ["O", 0.7685, 0.8731, 0.5504], ["Nb", 0.4605, 0.1803, 0.0306], ["O", 0.6171, 0.1901, 0.0404], ["O", 0.1639, 0.0897, 0.5417], ["O", 0.0872, 0.9195, 0.6729], ["O", 0.4357, 0.7607, 0.7499], ["Nb", 0.276, 0.5324, 0.3792], ["Nb", 0.1163, 0.7965, 0.0041], ["Nb", 0.4854, 0.9308, 0.8097], ["O", 0.3498, 0.4785, 0.9603], ["Nb", 0.9233, 0.1443, 0.2627], ["O", 0.7441, 0.455, 0.6259], ["O", 0.0458, 0.2643, 0.559], ["O", 0.3505, 0.4856, 0.247], ["Ga", 0.1124, 0.0064, 0.413], ["O", 0.139, 0.8047, 0.8356], ["O", 0.9945, 0.7119, 0.5485], ["O", 0.3323, 0.2475, 0.9205], ["O", 0.8767, 0.5485, 0.9252], ["O", 0.4195, 0.0978, 0.1553], ["O", 0.7849, 0.616, 0.4629], ["O", 0.9631, 0.0124, 0.4866], ["O", 0.0738, 0.0971, 0.2937], ["O", 0.6509, 0.9828, 0.7937], ["Nb", 0.8298, 0.9224, 0.4155], ["O", 0.9606, 0.4716, 0.4972], ["O", 0.6744, 0.6781, 0.967], ["O", 0.8123, 0.1361, 0.8882], ["O", 0.5057, 0.9451, 0.6455], ["O", 0.5426, 0.5457, 0.6528], ["O", 0.6667, 0.236, 0.7395], ["O", 0.5312, 0.8563, 0.1754], ["Nb", 0.6846, 0.6231, 0.5975], ["Nb", 0.004, 0.0968, 0.6349], ["Ga", 0.7483, 0.1071, 0.0247], ["O", 0.7935, 0.4297, 0.0939], ["O", 0.9454, 0.4187, 0.7401], ["O", 0.9519, 0.3082, 0.2658], ["Nb", 0.9078, 0.8081, 0.177], ["O", 0.271, 0.8087, 0.0637], ["Nb", 0.6369, 0.8205, 0.0585], ["Nb", 0.1653, 0.978, 0.8177], ["O", 0.5608, 0.1661, 0.3381], ["O", 0.0299, 0.4372, 0.0484], ["O", 0.6823, 0.9195, 0.3634], ["O", 0.1325, 0.9691, 0.973], ["O", 0.1519, 0.8621, 0.4295], ["O", 0.3232, 0.5327, 0.7433], ["O", 0.9324, 0.5716, 0.2588], ["Nb", 0.3038, 0.3722, 0.8329], ["Nb", 0.9314, 0.4333, 0.1651], ["O", 0.9539, 0.8229, 0.0224], ["O", 0.3161, 0.9635, 0.7889], ["O", 0.3175, 0.1683, 0.4069], ["Ga", 0.1534, 0.7548, 0.3202], ["O", 0.1252, 0.6075, 0.3782], ["O", 0.7198, 0.9512, 0.0407], ["O", 0.441, 0.6561, 0.1222], ["O", 0.0778, 0.7704, 0.1837], ["Nb", 0.7549, 0.0914, 0.7484], ["O", 0.3758, 0.5794, 0.4903], ["O", 0.7626, 0.7494, 0.1579], ["O", 0.8735, 0.2048, 0.6534], ["O", 0.5693, 0.3027, 0.5465], ["O", 0.4602, 0.3566, 0.7673], ["O", 0.5771, 0.7426, 0.5345], ["O", 0.5284, 0.8449, 0.9392], ["Nb", 0.6657, 0.1999, 0.4594], ["O", 0.431, 0.3239, 0.1068], ["O", 0.6767, 0.0768, 0.5612], ["Nb", 0.5974, 0.3724, 0.6982], ["O", 0.4684, 0.066, 0.9023], ["Nb", 0.4173, 0.0745, 0.3241], ["O", 0.24, 0.713, 0.6178], ["O", 0.0517, 0.6194, 0.7525], ["O", 0.9069, 0.7816, 0.3548], ["O", 0.867, 0.1488, 0.1172], ["O", 0.3316, 0.9394, 0.2694], ["Nb", 0.2078, 0.254, 0.5271], ["Nb", 0.4326, 0.4888, 0.0955], ["Nb", 0.9388, 0.6125, 0.4266], ["Nb", 0.0265, 0.5174, 0.8744], ["O", 0.75, 0.6913, 0.7107], ["Nb", 0.3753, 0.7971, 0.1832], ["O", 0.6664, 0.4515, 0.8419], ["O", 0.4803, 0.9695, 0.4289], ["O", 0.8971, 0.9564, 0.2343], ["O", 0.7851, 0.3036, 0.4665], ["O", 0.1462, 0.4045, 0.8498], ["Nb", 0.7173, 0.5246, 0.9701], ["O", 0.268, 0.294, 0.6633], ["Nb", 0.3942, 0.6356, 0.6596], ["O", 0.8892, 0.0058, 0.7044]]}, "run_times": ["r²SCAN and HSE06 on the channel in our DFT code, 2 runs (3 to 12 atoms): 22 to 28 s each on 16 vCPUs (AMD EPYC, Intel Xeon).", "melt and quench of the film with PET-MAD, 16 runs (121 atoms): 772 to 2,103 s each on 4 vCPUs (AMD EPYC, Intel Xeon).", "relaxation of the sheet on the film with PET-MAD and D3, 16 runs (157 atoms): 383 to 589 s each on 4 vCPUs (AMD EPYC, Intel Xeon).", "r²SCAN+rVV10 relaxation of the stack in our DFT code, 16 runs (157 atoms): 59 to 190 s each on 16 vCPUs (AMD EPYC, Intel Xeon).", "melt, quench and vibrations of the glass with PET-MAD, on its energy's gradient, 6 runs (102 atoms): 3,285 to 3,329 s each on 4 vCPUs (AMD EPYC).", "r²SCAN relaxation of the glass in our DFT code, 6 runs (102 atoms): 168 to 467 s each on 16 vCPUs (AMD EPYC, Intel Xeon).", "levels of the glass in our DFT code, once with HSE06 and twice with dielectric-dependent PBE0, 6 runs (102 atoms): 267 to 766 s each on 16 vCPUs (AMD EPYC, Intel Xeon)."]}